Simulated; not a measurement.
{"formula": "Mg2Ge", "space_group": "Fm-3m", "property": "point defect", "of": {"defect": "Mg vacancy"}, "method": {"name": "r²SCAN supercell at one k-point, searched from several starting structures in PBEsol, corrected for its size, and set against HSE06's band edges", "program": "VASP 6.6.1, with our DFT code for the band edges and the permittivity, and pydefect 0.10.1 for the correction", "known_error": "This sort of defect wasn't checked systematically, but donors' levels deeper than 0.1 eV were 0.4 eV from measured ones on average, and anion vacancies' 0.6 eV; formation energies were 0.5 eV off for Schottky and Frenkel pairs, nearly all in halides, and a like calculation of neutral oxygen vacancies was 0.8 eV off."}, "notes": ["Charges from +2 to −2 were calculated, in a supercell of 48 atoms whose images lie 11.0 Å apart. There, at one mean-value k-point, away from Γ, VASP relaxed twelve defect structures with PBEsol, and then, with r²SCAN, the best at each charge that the defect held. A relaxation stops, often at its first step in the second functional, once it is predicted to gain under 4 meV more in the first or 8 meV in the second, and that gain is counted. One that runs out of steps may have up to 50 meV left. The size correction (after Kumagai and Oba) uses a static permittivity of 19.6.", "Aligned by the mean electrostatic potential, HSE06's valence-band top lies 0.14 eV below r²SCAN's, and its conduction-band bottom 0.05 eV below r²SCAN's, whose gap is 0.42 eV with the supercell's settings. Unless it is said below, a deep level stays put while those edges move, so its depth changes by that edge's shift.", "At a charge of 0 or above, the vacancy's holes can bond the anions around it in many ways. So further starting structures brought those anions together, or moved one towards the empty site. The most promising new structures, if any, were also relaxed in r²SCAN, and count where it finds them clearly lower. A still lower one isn't ruled out."], "caution": "Some of these results are doubtful; see the notes after them.", "values": {"host_band_gap_eV": 0.51, "stable_charges": [0, -1, -2], "transition_levels": [{"charges": "0/-1", "above_valence_band_eV": 0.02, "below_conduction_band_eV": 0.49, "kind": "shallow acceptor"}, {"charges": "-1/-2", "above_valence_band_eV": 0.09, "below_conduction_band_eV": 0.43, "kind": "shallow acceptor"}], "formation_energy_with_fermi_level_at_valence_band_top_eV": {"0": 1.69, "-1": 1.71, "-2": 1.8}, "formation_energy_with_fermi_level_in_mid_gap_eV": 1.29, "growth_for_these_energies": {"favours_the_defect": "most", "chemical_potentials_from_elements_at_0_K_eV": {"Mg": -0.53}, "in_equilibrium_with": ["elemental Ge"]}, "opposite_growth": {"chemical_potentials_from_elements_at_0_K_eV": {"Mg": 0.0}, "in_equilibrium_with": ["elemental Mg"], "adds_to_formation_energy_eV": 0.53}}, "structure": {"cell": {"a": 6.367}, "sites": [["Mg", "8c", 0.25, 0.25, 0.25], ["Ge", "4a", 0, 0, 0]], "relaxed_in": "r²SCAN", "starting_structure": "a measured one from the Crystallography Open Database"}, "ground_state": {"method": "r²SCAN", "program": "our DFT code", "energy_above_hull_meV_per_atom": 0, "magnetic_order": "none"}, "notes_on_the_results": {"notes": ["The level (0/−1) is shallow: no deeper state of its hole was found by a search that began in PBEsol, and a hydrogen-like model with a calculated band mass of 0.61 free-electron masses binds it by roughly 0.022 eV. The level (−1/−2) is shallow: no deeper state of its hole was found by a search that began in PBEsol, and a hydrogen-like model with a calculated band mass of 0.61 free-electron masses binds it by roughly 0.086 eV.", "At a charge of −2, its 4 nearest Ge (at first 2.76 Å away) move about 0.1 Å outwards, and its 6 nearest Mg (at first 3.18 Å away) move about 0.2 Å inwards.", "With the Fermi level at the valence-band top, the formation energy is 3.23 eV at a charge of +2 and 3.41 eV at +1. By these runs those charges are never stable, and in a larger cell the defect may not keep them.", "The remaining notes are on the crystal's structure and ground state.", "In r²SCAN, a gap as narrow as this crystal's is often half the real one, or less."]}, "run_times": {"this_property": ["Our DFT code, r²SCAN single point (3 atoms, 5×5×5 k-mesh): 3 s on 4 vCPUs (Intel Xeon).", "Our DFT code, HSE06 single point with band energies (3 atoms, 6×6×6 k-mesh, bands at 1 k-point): 9 s on 16 vCPUs (Intel Xeon).", "Our DFT code, r²SCAN single point with band energies (3 atoms, 7×7×7 k-mesh, bands at 4 k-points): 4 s on 4 vCPUs (Intel Xeon).", "Our DFT code, r²SCAN DFPT Γ-point phonons, permittivity and Born charges with their ground state (3 atoms, 6×6×6 k-mesh, 9×9×9 k-mesh for the density and further k-points of its own for the field's response): 27 s on 4 vCPUs (Intel Xeon).", "pydefect, finite-size charge corrections, 11 runs: 2 to 3 s each on 4 vCPUs (AMD EPYC), summing to 27 s.", "Its runs, timed or not, include those on the perfect crystal, and any on an element, but not those behind its hull of competing phases."]}}